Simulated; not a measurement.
{"formula": "Ca2SnO4", "space_group": "Pbam", "property": "point defect", "of": {"defect": "Sn on Ca's site"}, "method": {"name": "HSE06 supercell at one k-point, with the atoms relaxed from where r²SCAN left them after a search in PBEsol, and corrected for its size, with r²SCAN's changes of energy in a larger supercell of 224 atoms", "program": "VASP 6.6.1, with our DFT code for the band gap and the permittivities, and pydefect 0.10.1 for the correction", "known_error": "This sort of defect wasn't checked systematically, but donors' levels deeper than 0.1 eV were 0.3 eV from measured ones on average, and anion vacancies' 0.5 eV; those tests had no larger supercell and no relaxation in the hybrid."}, "notes": ["Charges from +2 to 0 were calculated, in a supercell of 84 atoms whose images lie 11.3 Å apart. There, at one mean-value k-point, away from Γ, VASP relaxed 15 defect structures with PBEsol, and then, with r²SCAN, the best at each charge that the defect held. A relaxation stops, often at its first step in the second functional, once it is predicted to gain under 4 meV more in the first or 8 meV in the second, and that gain is counted. One that runs out of steps may have up to 50 meV left. The size correction (after Kumagai and Oba) uses a static permittivity of 10.6 to 12.8 by axis.", "The remaining notes are on the crystal's structure and ground state.", "The gap in r²SCAN is typically 20 to 30% too narrow, by our tests."], "caution": "Some of these results are doubtful; see the notes after them.", "values": {"host_band_gap_eV": 4.54, "stable_charges": [2, 0], "further_charges_may_be_stable": true, "transition_levels": [{"charges": "+2/0", "above_valence_band_eV": 3.27, "below_conduction_band_eV": 1.27}]}, "structure": {"cell": {"a": 5.743, "b": 9.717, "c": 3.266}, "sites": [["Ca", "4g", 0.0702, 0.3184, 0], ["Sn", "2b", 0, 0, 0.5], ["O", "4g", 0.2274, 0.0483, 0], ["O", "4h", 0.1357, 0.8073, 0.5]], "relaxed_in": "r²SCAN", "starting_structure": "a measured one from the Crystallography Open Database"}, "ground_state": {"method": "r²SCAN", "program": "our DFT code", "energy_above_hull_meV_per_atom": 0, "magnetic_order": "none"}, "notes_on_the_results": {"notes": ["VASP then relaxed the perfect cell and three of the defect's structures in HSE06, on the same lattice. The perfect cell's atoms moved by up to 0.01 Å, which gained 0.03 eV, and the defect's structures were given the same moves beforehand. The valence-band top is the perfect cell's highest level, moved by r²SCAN's step from its k-point to the true top. The gap of 4.54 eV is HSE06's by our DFT code on r²SCAN's structure, plus the 0.04 eV by which relaxing widened it at the cell's k-point. These values leave out spin–orbit coupling, which hardly changes the ground state's gap.", "With r²SCAN, VASP also relaxed the states that are stable or nearly so in a larger supercell, of 224 atoms whose images lie 15.0 Å apart, and corrected them likewise. That changed their energies by +0.04 eV at +2, 0.00 eV at +1 and −0.01 eV at 0. HSE06 wasn't run in that cell, and its energies at those charges are given the same changes.", "As the Fermi level rises through the gap, the defect's charge goes from +2 to 0. (+2/0) lies 3.27 eV above the valence-band top and 1.27 eV below the conduction-band bottom. It takes more than one electron at once (negative U), and there the charge +1 lies 0.24 eV higher. No negative state was found to be stable in the gap.", "Counting from the valence-band top, the study from r²SCAN's energies, in HSE06's gap of 4.50 eV on r²SCAN's structure, has (+2/0) at 3.23 eV.", "At a charge of +2, it has 7 O at 2.12 to 2.80 Å, where Ca had 7 O at 2.35 to 2.78 Å. At a charge of 0, it has 7 O at 2.33 to 2.79 Å, where Ca had 7 O at 2.35 to 2.78 Å.", "The defect's own relaxation in HSE06 gained 0.02 eV at +2, 0.01 eV at +1 and 0.01 eV at 0.", "The following capture's numbers are only for information, and aren't settled, since one of its two states isn't counted as stable. At a charge of 0 the defect can capture a hole from the valence-band top, which frees 3.03 eV. The atoms then move, by 2.2 amu^½ Å in mass-weighted distance, and give 1.17 eV to phonons, so the emission peaks at 1.86 eV. Of that relaxation, 0.37 eV is the correction for the cell's size, mostly for the ions' polarisation beyond it. The motion and its forces are only those within the cell. By the forces that set off that motion, the phonons' mean energy is 56 meV, and so the Huang–Rhys factor is 21. That makes the band 0.60 eV wide at half its height in the cold, and 0.68 eV at 300 K. The two states' parabolas cross 0.74 eV up, which is the classical barrier to capture without light. Any error in HSE06's gap passes into these energies. This capture is at the level (+1/0), 3.03 eV above the valence-band top and 1.50 eV below the conduction-band bottom. That isn't among the levels above, since the state at a charge of +1 misses being stable by 0.24 eV where it comes nearest. In that state, with one unpaired electron and 39% of the atoms' spin on one Sn, it has 7 O at 2.24 to 2.79 Å, where Ca had 7 O at 2.35 to 2.78 Å.", "No run was made at a negative charge, since the search stops where PBEsol shows no level of the defect's own for more electrons, so such a state isn't ruled out.", "Places off the site weren't searched at a charge of +2, and so small an ion may lie lower at one. Only the nearest neighbours are listed, so longer bonds may be left out.", "HSE06 often makes so wide a gap too narrow, by a few tenths of an eV or, in the widest, by over 2 eV, so levels may lie further from one edge or both than is given, and one just inside the true gap may be missed."]}, "run_times": {"this_property": ["Our DFT code, r²SCAN single point (14 atoms, 60 k-points): 6 s on 4 vCPUs (Intel Xeon 6975P-C).", "Our DFT code, HSE06 single point with band energies (14 atoms, 30 k-points, bands at 7 k-points): 50 s on 16 vCPUs (AMD EPYC).", "Our DFT code, r²SCAN single point with band energies (14 atoms, 135 k-points, bands at 4 k-points): 12 s on 4 vCPUs (AMD EPYC).", "Our DFT code, r²SCAN DFPT Γ-point phonons, permittivity and Born charges with their ground state (14 atoms, 60 k-points, further k-points of its own for the field's response): 73 s on 4 vCPUs (Intel Xeon).", "pydefect, finite-size charge corrections, 12 runs: 2 to 3 s each on 4 vCPUs (Intel Xeon), summing to 29 s.", "Its runs, timed or not, include those on the perfect crystal, and the semilocal search for the defect's structures."]}}